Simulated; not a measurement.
{"formula": "Ag2PdO2", "space_group": "Immm", "property": "an insulator's gap by self-consistent GW, with excitons in the screening", "method": {"name": "QSGW with the vertex, starting from the crystal as relaxed in r²SCAN", "program": "VASP 6.6.1; our DFT code", "as_run": ["QSGW with the vertex, by VASP on top of our DFT code's G₀W₀, on the structure that r²SCAN relaxed in our DFT code, without spin–orbit coupling or phonons. Starting from HSE06, the levels and orbitals are iterated in both G and the screening, first plainly and then with the attraction between electrons and holes in the screening."], "by_quantity": ["band gap, least direct gap: QSGW with the vertex"], "in_general": "Quasiparticle self-consistent GW, with a vertex that adds the attraction between electrons and holes to its screening, and so removes most of plain QSGW's excess. A like method missed measured gaps by 0.3 eV on average over 101 crystals (Großmann and colleagues, 2025). Spin–orbit coupling and phonons, which both narrow gaps, are left out. Our DFT code calculates the first step and VASP the further cycles. Our own scripts extrapolate the first step in plane waves and k-points, add the cycles' change, corrected for their coarse mesh, and interpolate onto denser bands.", "caveats": ["The vertex's step is from 16 k-points, with 22 filled bands and 28 empty ones. The numerical error is about ±0.16 eV, its largest part from the vertex's bands and cycles."]}, "notes": ["QSGW with the vertex, by VASP on top of our DFT code's G₀W₀, on the structure that r²SCAN relaxed in our DFT code, without spin–orbit coupling or phonons. Starting from HSE06, the levels and orbitals are iterated in both G and the screening, first plainly and then with the attraction between electrons and holes in the screening.", "The attraction between electrons and holes makes the electrons screen more strongly, and that is what narrows the gap."], "values": {"band_gap_by_QSGW_with_the_vertex_in_eV": 1.32, "least_direct_gap_by_QSGW_with_the_vertex_in_eV": 2.18}, "structure": {"cell": {"a": 3.01, "b": 4.554, "c": 9.938}, "sites": [["Ag", "4i", 0, 0, 0.3576], ["Pd", "2a", 0, 0, 0], ["O", "4j", 0.5, 0, 0.1392]], "relaxed_in": "r²SCAN", "starting_structure": "a measured one from the Crystallography Open Database"}, "notes_on_the_results": {"notes": ["Band gap by QSGW with the vertex: 1.32 eV, indirect, from the zone-boundary point k = (0.5, 0.5, 0.5) to Γ. The least direct gap is 2.18 eV, at Γ. Here k is in the reciprocal axes of the conventional cell.", "Between the two edge states HSE06 gives a gap of 1.11 eV, one step of GW from it gives 1.32, QSGW gives 1.64 and QSGW with the vertex gives 1.32."], "on_the_method": {"uncertainty_of_the_calculation": {"band gap": "0.16 eV"}}}, "run_times": {"this_calculation": ["Our DFT code, G₀W₀@HSE06 quasiparticle energies with their ground state, 5 runs (5 atoms): from 39 s (9 k-points, 362 bands, 165 eV screening cutoff) to 5.1 min (9 k-points, 1,271 bands, 400 eV screening cutoff) on 16 vCPUs, summing to 14 min.", "Our DFT code, G₀W₀@HSE06 quasiparticle energies with their ground state (5 atoms, 9 k-points, 189 bands, 100 eV screening cutoff): 29 s on 4 vCPUs (AMD EPYC).", "Our DFT code, r²SCAN single point with band energies, 2 runs (5 atoms, 320 k-points): 3 s (bands at 8 k-points) and 5 s (bands at 69 k-points) on 4 vCPUs (AMD EPYC)."]}}